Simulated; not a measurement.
{"formula": "Na2BaRuF8", "space_group": "P2/m", "property": "effective masses", "method": {"name": "r²SCAN without spin–orbit coupling or phonons, as the bare bands' conductivity masses, averaged over each edge's carriers at 300 K", "program": "The DFT code and BoltzTraP2 26.3.1"}, "notes": ["A carrier's mass is the harmonic mean over directions.", "The distance to the next band is the least at one k-point, among the states within 0.1 eV of the edge.", "The moments are held in their order, which a real crystal may have lost at 300 K. Another order, even of nearly the same energy, can halve or double a heavy mass.", "Values are capped at 50 mₑ. A heavier mass is only rough, and the interpolation's noise can make it far too light.", "The remaining notes are on the crystal's structure and ground state.", "r²SCAN can choose the wrong magnetic order, or give one to a crystal that really has none."], "caution": "Some of these results are doubtful; see the notes after them.", "values": {"electron_mass_mₑ": "over 50", "electron_masses_by_direction_mₑ": {"along [10−1]": "over 50", "along b": "over 50", "at 11° from [101]": "over 50"}, "electron_density_of_states_mass_mₑ": 30, "effective_density_of_conduction_states_at_300_K_per_cm3": 4.2e+21, "distance_to_the_next_conduction_band_of_its_spin_eV": 0.04, "hole_mass_mₑ": 16, "hole_masses_by_direction_mₑ": {"along b": 5.3, "along [101]": "over 50", "at 11° from [10−1]": "over 50"}, "hole_density_of_states_mass_mₑ": 16, "effective_density_of_valence_states_at_300_K_per_cm3": 1.6e+21, "distance_to_the_next_valence_band_of_its_spin_eV": 0.71}, "structure": {"cell": {"a": 4.493, "b": 7.572, "c": 5.458, "beta": 90.29}, "sites": [["Na", "2i", 0, 0.2461, 0], ["Ba", "1g", 0.5, 0, 0.5], ["Ru", "1h", 0.5, 0.5, 0.5], ["F", "2m", 0.0295, 0, 0.7587], ["F", "2n", 0.171, 0.5, 0.7134], ["F", "4o", 0.3542, 0.3109, 0.2872]], "relaxed_in": "r²SCAN", "starting_structure": "a calculated one from the Alexandria database"}, "ground_state": {"method": "r²SCAN", "program": "dft", "energy_above_hull_meV_per_atom": 73, "magnetic_order": "antiferromagnetic", "kind_of_order_is_decided_in_this_method": false}, "notes_on_the_results": {"notes": ["Electrons: 150 mₑ along [10−1], 1900 along b and 3600 at 11° from [101], with a harmonic mean of 390. Their density-of-states mass, with all bands and valleys, is 30.4 mₑ. At the edge's own wavevector, the next band of its spin lies 0.07 eV higher. Among the states within 0.1 eV of the edge, that vertical distance falls to about 0.04 eV.", "Holes: 5.31 mₑ along b, 460 along [101] and 66000 at 11° from [10−1], with a harmonic mean of 15.8. Their density-of-states mass, with all bands and valleys, is 16.1 mₑ. At the edge's own wavevector, the next band of its spin lies 0.71 eV lower. Among the states within 0.1 eV of the edge, that vertical distance is no smaller.", "The gap of these bands, 0.88 eV, is well under HSE06's, 2.72, so their edges may be other states than the real ones, or have other shapes.", "The magnetic cell is twice as large as the crystal's primitive cell. That folds the bands, so the next band can be the same one, brought from another wavevector.", "The remaining notes are on the crystal's structure and ground state.", "The magnetic order is undecided, since the lowest states are too close to rank with confidence.", "The gap depends on the order: in r²SCAN and on the same k-points, another state, with a net moment of 2.0 μB per formula unit, has a gap that is 0.07 eV narrower.", "Without a U, the gap in r²SCAN of a compound with moments on an open d shell can be several times too narrow.", "The ground state leaves out spin–orbit coupling, which is strong on Ru, and can change or remove the moments, and with them the order and any gap."], "on_the_method": {"known_error": "We have no test on magnets or on bands as narrow as its electrons' and holes', whose masses depend strongly on the functional, and whose real carriers often hop as small polarons."}}, "run_times": {"this_property": ["r²SCAN single point with band energies, 4 runs (24 atoms, 120 k-points, spin-polarised): from 58 s (bands at 50 k-points) to 2.0 min (bands at 320 k-points) on 16 vCPUs (Intel Xeon), summing to 5.5 min.", "BoltzTraP2, band interpolation and Boltzmann transport (24 atoms, 6 bands, 287 irreducible k-points): 3 s on 4 vCPUs (AMD EPYC).", "Together these used 88 vCPU-minutes."]}}